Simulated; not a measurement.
{"material": "amorphous SiO₂/largely crystalline HfO₂ with an oxide layer of 50% Ce and 50% Sn", "family": "dipole layers between amorphous silica and largely crystalline hafnia", "design": {"dopant": "Sn", "codopant": "Ce", "share": 50}, "added_cations_1e14_per_cm2": {"Ce": 3.63, "Sn": 3.63}, "method": "Learned potentials made this structure. NEP89 quenched the two films, and PET-MAD relaxed them, and then, with every mass set to 25 u, melted the middle of the stack at 5000 K, held it at 3200 K for 4.5 ps, cooled it to 1400 K in 9 ps and then to 100 K, and relaxed it. r²SCAN at 500 eV (PAW, Γ point, dipole correction) then relaxed it for up to 12 steps, towards 0.12 eV/Å. Atoms tagged 0 stayed where the potentials put them, and those tagged 2 moved as one body. The undoped stacks' and crystalline oxides' values were calculated beforehand in the DFT code, with the same PAW files. A threshold shift is the vacuum step of a blank, which is the same stack with a layer of HfO₂, less this stack's.", "check_against_measurements": "This method missed its check: for six elements, differences between mean shifts were 0.32 V off, where 0.25 was allowed and predicting no change gives 0.44. That supports a large change's direction, and not its size. The other quantities are unchecked. No measured shift was compared for Ce. No measured shift was compared for Sn.", "limits": "There is no silicon channel, gate metal or fixed charge, and the layer was put at the interface by hand. The potentials have no explicit long-range electrostatics. PET-MAD's energies favour large dipoles more than r²SCAN's do, so it probably exaggerates differences between layers. The slab's free faces can set its gap. The melt's height is fixed by an assumed volume for each oxide, which the added thickness mostly repeats.", "note": "This is one small glass. Its step scatters from glass to glass by 0.6 to 1.2 V, depending on the layer, so only the mean of many is a prediction. A state's shares are as the DFT code divides it among the atoms, and another division would give other shares.", "zero_of_the_shifts": "The blank only adds HfO₂ to HfO₂, which should shift nothing, yet its vacuum step lies 0.26 ± 0.05 V from that of the stack with no layer, for an unknown cause. So the zero of these shifts is unsure by about that much, and those from the blank were mostly more negative than the measured ones.", "threshold_shift_of_all_cells_V": {"mean": -0.331, "standard_error": 0.055, "cells": 119, "mean_from_the_stack_with_no_layer": -0.073}, "r2SCAN": {"vacuum_step_hafnia_less_silica_eV": -0.982, "slab_gap_eV": 1.292, "highest_filled_state_shares": {"O": 0.95, "Si": 0.0, "Hf": 0.04, "Ce": 0.01, "Sn": 0.0}, "lowest_empty_state_shares": {"O": 0.03, "Si": 0.0, "Hf": 0.0, "Ce": 0.97, "Sn": 0.0}, "threshold_shift_V": -0.109, "largest_force_left_eV_per_angstrom": 0.095, "dopants": {"Ce": {"effective_coordination_number": 4.74, "oxygen_bond_angstrom": 2.217, "share_of_its_oxygens_on_Si": 0.11, "share_of_its_oxygens_on_Hf": 0.83}, "Sn": {"effective_coordination_number": 4.58, "oxygen_bond_angstrom": 2.012, "share_of_its_oxygens_on_Si": 0.21, "share_of_its_oxygens_on_Hf": 0.5}}, "Si_O_Si_bridges": 45, "oxygens_on_one_Si": 6, "O_O_bonds": 0}, "structure_from_the_learned_potentials": {"cell_angstrom": [10.5, 10.5, 30.0], "elements": "O O O Si O O Si Si O O O O O O Si O O Si Si O O O Si O O Si Si Si Si O O O Si Si O O O O O O O O O Si O Si O O O O O O Si Si Si O Si O Si O Si O O Si O Si Si O O O O O O O Hf Hf O O O Hf O O O Hf O Hf Hf O O O O Hf O Hf O O Hf O Hf O Hf O O Hf O Hf O O O O O O Hf O O O O Hf Hf Hf O O O O O Hf O Hf O O O Hf Hf Hf O O Hf O Hf O O O O O O O O O O Ce Sn O Ce Sn O Sn O O Ce Ce O O O O O Sn O O", "tags": "010101000100110001111001111100000010100001110011001100111000000011110011212111122111122221111111211112222122122221112211222111121211211221221121111111111111111111111111", "positions_angstrom": [[1.491, 1.993, 9.069], [2.485, 4.313, 10.494], [9.067, 2.102, 5.564], [5.98, 9.51, 11.133], [9.126, 8.83, 7.721], [5.495, 5.594, 16.794], [10.117, 4.784, 8.445], [3.852, 3.66, 6.732], [1.049, 8.034, 7.788], [5.417, 8.3, 10.243], [8.272, 7.332, 5.721], [5.706, 0.946, 8.29], [7.589, 2.089, 10.046], [0.239, 10.144, 9.23], [5.2, 6.271, 7.347], [8.322, 10.027, 5.526], [3.523, 3.583, 8.292], [0.775, 0.893, 10.055], [2.48, 4.568, 12.109], [0.918, 4.12, 12.429], [8.758, 8.432, 11.977], [2.605, 4.09, 5.82], [10.39, 8.672, 8.724], [4.495, 8.446, 15.961], [9.678, 6.029, 12.069], [8.572, 2.05, 11.354], [7.788, 8.42, 13.296], [10.1, 4.543, 11.591], [1.323, 4.971, 6.195], [8.034, 4.657, 5.917], [4.728, 7.453, 6.341], [4.507, 6.543, 8.794], [7.152, 0.854, 9.042], [3.943, 8.838, 6.637], [2.89, 7.952, 10.561], [4.949, 4.838, 6.643], [10.257, 4.614, 10.004], [9.481, 3.463, 7.741], [6.614, 1.457, 5.845], [8.233, 0.871, 7.822], [0.058, 4.29, 5.455], [7.1, 10.144, 10.121], [1.925, 0.269, 11.057], [4.065, 7.941, 9.458], [1.112, 4.947, 7.823], [1.286, 8.006, 6.175], [10.069, 1.573, 10.876], [3.682, 2.101, 10.52], [4.82, 10.1, 6.21], [6.773, 6.34, 7.608], [8.796, 3.619, 11.884], [10.096, 7.623, 9.909], [9.26, 3.594, 6.124], [5.319, 1.043, 6.7], [2.74, 3.017, 9.554], [3.064, 8.661, 13.278], [3.382, 0.854, 11.486], [9.29, 6.03, 7.806], [9.034, 8.709, 6.096], [0.013, 8.662, 5.447], [8.076, 6.075, 6.724], [2.578, 8.879, 5.787], [1.52, 6.485, 5.698], [8.101, 0.973, 6.2], [6.447, 9.039, 12.594], [2.417, 7.715, 12.091], [9.967, 7.539, 11.511], [0.845, 8.07, 12.134], [3.565, 8.89, 8.216], [4.25, 2.17, 6.304], [4.703, 10.479, 11.378], [8.042, 1.236, 12.615], [6.805, 5.508, 23.847], [8.258, 0.741, 16.376], [4.093, 5.745, 23.946], [1.419, 7.345, 19.059], [5.642, 0.414, 20.509], [9.075, 3.071, 14.591], [2.339, 6.762, 20.888], [4.209, 1.842, 23.986], [8.117, 0.393, 23.988], [4.377, 3.801, 18.315], [0.1, 2.143, 21.716], [9.476, 9.382, 20.219], [3.264, 1.103, 19.237], [6.874, 7.435, 23.16], [1.311, 3.701, 22.377], [5.171, 7.458, 24.379], [10.391, 3.625, 23.966], [10.284, 7.512, 20.526], [5.492, 9.656, 18.081], [9.864, 4.567, 17.235], [0.279, 0.822, 14.182], [8.863, 0.969, 14.469], [8.218, 1.333, 21.643], [5.593, 1.542, 17.371], [9.467, 9.215, 23.782], [0.099, 9.051, 18.404], [3.778, 5.236, 20.193], [2.731, 5.815, 18.512], [8.843, 2.474, 20.107], [7.933, 8.193, 24.553], [8.22, 6.318, 22.015], [9.083, 5.244, 23.54], [5.6, 2.091, 22.553], [5.034, 2.116, 19.439], [2.623, 2.251, 22.904], [4.803, 5.532, 22.132], [7.525, 6.199, 19.08], [2.239, 5.157, 23.383], [2.888, 0.134, 24.146], [8.392, 9.148, 22.071], [6.295, 4.013, 22.398], [9.792, 3.99, 19.239], [3.268, 9.679, 21.789], [2.38, 4.008, 20.721], [10.166, 6.904, 24.026], [4.082, 9.072, 23.616], [4.443, 9.267, 20.112], [7.431, 0.357, 18.094], [4.54, 3.792, 24.461], [5.401, 0.152, 24.106], [7.928, 3.432, 23.445], [7.761, 9.246, 19.318], [1.11, 3.685, 16.985], [9.044, 5.739, 20.203], [1.519, 7.473, 16.996], [9.294, 1.937, 23.323], [5.195, 3.698, 20.624], [0.115, 0.487, 23.933], [7.861, 4.059, 20.976], [5.947, 3.679, 16.742], [6.737, 0.252, 22.48], [2.882, 4.538, 16.912], [1.074, 8.637, 14.863], [2.786, 7.485, 23.842], [1.596, 0.355, 22.413], [10.172, 6.267, 18.296], [1.203, 6.962, 22.634], [5.708, 8.906, 22.213], [0.811, 10.441, 20.566], [10.453, 5.236, 21.927], [0.745, 8.931, 22.749], [6.16, 3.576, 14.661], [3.1, 1.17, 13.097], [7.599, 6.916, 13.887], [2.889, 5.705, 15.323], [7.927, 8.266, 16.862], [2.655, 6.152, 12.417], [9.848, 7.967, 16.338], [4.656, 10.447, 16.353], [2.651, 0.165, 16.088], [8.124, 4.8, 14.35], [2.775, 7.626, 15.454], [8.498, 9.402, 14.364], [4.486, 2.517, 14.133], [7.921, 4.062, 16.785], [4.928, 7.357, 19.743], [6.241, 7.32, 17.895], [1.496, 0.301, 18.51], [2.711, 8.995, 19.031], [9.684, 5.839, 15.637], [5.285, 0.76, 14.644], [7.143, 2.176, 19.064], [9.36, 0.799, 19.035], [1.924, 10.319, 14.187], [3.63, 3.782, 12.886], [3.921, 3.107, 15.91]]}, "structure_after_r2SCAN": {"cell_angstrom": [10.5, 10.5, 30.0], "elements": "O O O Si O O Si Si O O O O O O Si O O Si Si O O O Si O O Si Si Si Si O O O Si Si O O O O O O O O O Si O Si O O O O O O Si Si Si O Si O Si O Si O O Si O Si Si O O O O O O O Hf Hf O O O Hf O O O Hf O Hf Hf O O O O Hf O Hf O O Hf O Hf O Hf O O Hf O Hf O O O O O O Hf O O O O Hf Hf Hf O O O O O Hf O Hf O O O Hf Hf Hf O O Hf O Hf O O O O O O O O O O Ce Sn O Ce Sn O Sn O O Ce Ce O O O O O Sn O O", "tags": "010101000100110001111001111100000010100001110011001100111000000011110011212111122111122221111111211112222122122221112211222111121211211221221121111111111111111111111111", "positions_angstrom": [[1.491, 1.993, 9.069], [2.425, 4.351, 10.451], [9.067, 2.102, 5.564], [5.913, 9.563, 11.124], [9.126, 8.83, 7.721], [5.056, 5.638, 16.835], [10.117, 4.784, 8.445], [3.852, 3.66, 6.732], [1.049, 8.034, 7.788], [5.373, 8.321, 10.265], [8.272, 7.332, 5.721], [5.706, 0.946, 8.29], [7.571, 2.11, 10.025], [0.232, 10.149, 9.225], [5.2, 6.271, 7.347], [8.322, 10.027, 5.526], [3.523, 3.583, 8.292], [0.742, 0.909, 10.047], [2.433, 4.639, 12.06], [0.883, 4.175, 12.417], [8.708, 8.508, 11.96], [2.605, 4.09, 5.82], [10.39, 8.672, 8.724], [4.24, 8.605, 15.909], [9.603, 6.071, 12.052], [8.539, 2.087, 11.342], [7.714, 8.512, 13.261], [10.056, 4.589, 11.592], [1.323, 4.971, 6.195], [8.034, 4.657, 5.917], [4.728, 7.453, 6.341], [4.507, 6.543, 8.794], [7.152, 0.854, 9.042], [3.943, 8.838, 6.637], [2.838, 8.009, 10.527], [4.949, 4.838, 6.643], [10.22, 4.625, 10.005], [9.481, 3.463, 7.741], [6.614, 1.457, 5.845], [8.233, 0.871, 7.822], [0.058, 4.29, 5.455], [7.065, 10.156, 10.123], [1.868, 0.305, 11.08], [4.04, 7.94, 9.458], [1.112, 4.947, 7.823], [1.286, 8.006, 6.175], [10.026, 1.576, 10.871], [3.646, 2.143, 10.531], [4.82, 10.1, 6.21], [6.773, 6.34, 7.608], [8.774, 3.642, 11.889], [10.039, 7.632, 9.894], [9.26, 3.594, 6.124], [5.319, 1.043, 6.7], [2.715, 3.041, 9.548], [2.949, 8.737, 13.252], [3.323, 0.906, 11.497], [9.29, 6.03, 7.806], [9.034, 8.709, 6.096], [0.013, 8.662, 5.447], [8.076, 6.075, 6.724], [2.578, 8.879, 5.787], [1.52, 6.485, 5.698], [8.101, 0.973, 6.2], [6.378, 9.151, 12.597], [2.349, 7.785, 12.054], [9.895, 7.58, 11.495], [0.776, 8.119, 12.086], [3.565, 8.89, 8.216], [4.25, 2.17, 6.304], [4.632, 10.521, 11.365], [7.934, 1.308, 12.598], [6.49, 5.883, 23.737], [7.896, 0.753, 16.372], [3.778, 6.12, 23.837], [1.168, 7.612, 18.92], [5.647, 0.675, 20.26], [8.91, 3.133, 14.711], [2.04, 7.078, 20.777], [3.895, 2.218, 23.877], [7.802, 0.769, 23.879], [3.999, 3.882, 18.27], [-0.19, 2.477, 21.624], [9.18, 9.68, 20.088], [3.146, 1.174, 19.365], [6.56, 7.811, 23.051], [0.996, 4.076, 22.268], [4.856, 7.833, 24.27], [10.076, 4.001, 23.856], [10.021, 7.846, 20.404], [5.264, 9.804, 17.982], [9.706, 4.844, 17.172], [0.046, 0.984, 14.206], [8.626, 1.122, 14.497], [7.856, 1.784, 21.564], [5.259, 1.685, 17.348], [9.152, 9.591, 23.672], [-0.132, 9.403, 18.267], [3.465, 5.577, 20.13], [2.529, 6.127, 18.386], [8.445, 2.86, 19.984], [7.618, 8.569, 24.444], [7.905, 6.693, 21.906], [8.768, 5.62, 23.431], [5.285, 2.467, 22.444], [4.744, 2.443, 19.431], [2.309, 2.627, 22.795], [4.488, 5.908, 22.022], [7.173, 6.405, 19.045], [1.924, 5.533, 23.274], [2.573, 0.51, 24.036], [8.077, 9.524, 21.962], [5.98, 4.389, 22.289], [9.524, 4.3, 19.167], [2.984, 10.058, 21.672], [2.075, 4.333, 20.606], [9.851, 7.28, 23.917], [3.768, 9.447, 23.506], [4.2, 9.617, 20.034], [7.049, 0.616, 18.12], [4.225, 4.168, 24.352], [5.086, 0.528, 23.997], [7.613, 3.808, 23.335], [7.599, 9.329, 19.0], [0.946, 3.967, 16.961], [8.758, 6.08, 20.11], [1.27, 7.757, 16.869], [8.979, 2.312, 23.214], [4.933, 4.088, 20.526], [-0.2, 0.863, 23.824], [7.576, 4.427, 20.901], [5.787, 3.82, 16.803], [6.422, 0.628, 22.371], [2.755, 4.776, 16.813], [0.858, 8.84, 14.724], [2.471, 7.861, 23.732], [1.282, 0.731, 22.303], [9.908, 6.572, 18.192], [0.888, 7.338, 22.525], [5.393, 9.282, 22.104], [0.532, 10.779, 20.417], [10.144, 5.608, 21.818], [0.43, 9.307, 22.64], [6.065, 3.684, 14.708], [2.992, 1.268, 13.087], [7.469, 7.007, 13.786], [2.644, 5.9, 15.188], [7.623, 7.865, 16.556], [2.588, 6.22, 12.342], [9.567, 8.172, 16.21], [4.454, 10.593, 16.261], [2.465, 0.384, 15.999], [7.982, 4.942, 14.358], [2.536, 7.807, 15.314], [8.412, 9.476, 14.361], [4.403, 2.665, 14.126], [7.719, 4.464, 16.684], [4.642, 7.698, 19.691], [5.913, 7.494, 17.812], [1.338, 0.512, 18.431], [2.475, 9.235, 18.902], [9.608, 6.004, 15.498], [5.201, 0.906, 14.606], [6.795, 2.735, 18.774], [8.864, 1.074, 19.08], [1.71, 10.517, 14.127], [3.629, 3.88, 12.796], [3.734, 3.281, 15.837]]}, "run_times": ["melt and quench of 2 cells with the learned potential PET-MAD, 64 runs (168 atoms): 2,200 to 5,643 s each on 4 vCPUs (AMD EPYC, Intel Xeon).", "r²SCAN relaxation, 127 runs (168 atoms): 482 to 7,716 s each on 16 vCPUs (AMD EPYC, Intel Xeon).", "HSE06 single point, 4 runs (168 atoms): 494 to 1,278 s each on 16 vCPUs (AMD EPYC, Intel Xeon)."]}